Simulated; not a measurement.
{"formula": "SrBiS2F", "space_group": "P4/nmm", "property": "point defect", "of": {"defect": "S vacancy", "site": ["S", "2c", 0.25, 0.25, 0.81]}, "method": {"name": "DD-RSH-CAM supercell at one k-point, with the atoms held where r²SCAN+rVV10 left them after a search in PBEsol, and corrected for its size", "program": "VASP 6.6.1, with our DFT code for the band gap and the permittivities, and pydefect 0.10.1 for the correction", "known_error": "Seven anion vacancies' levels were 0.2 eV from measured ones on average."}, "notes": ["VASP then ran DD-RSH-CAM on four of the defect's structures and on the perfect cell, with the atoms held. Those are the states that were stable in r²SCAN or might become so, and the hybrid hasn't tested any other charge. The valence-band top is the perfect cell's highest level, moved by r²SCAN's step from its k-point to the true top, and the gap of 1.2 eV is DD-RSH-CAM's by our DFT code. These values leave out spin–orbit coupling, which narrows the ground state's gap by 0.51 eV. DD-RSH-CAM's share of exact exchange falls from 100% at short range to 10% at long range, which is the inverse of the crystal's electronic permittivity, and is half way between at 0.4 Å.", "A shallow level's depth isn't the hybrid's own, since the model takes its mass and permittivity from the study in r²SCAN. In our tests on seven alkali halides, DD-RSH-CAM's gap was within 0.45 eV of the measured one in five, and 0.8 and 1.3 eV too wide in the two fluorides. So this gap may be too wide, and levels may lie nearer one edge or both than is given.", "The remaining notes are on the crystal's structure and ground state.", "The ground state's two gaps alone don't show whether spin–orbit coupling has inverted the bands.", "Without spin–orbit coupling, the gap in r²SCAN+rVV10 of a compound of Pb, Bi or Po can be far wider than the real one, as it is in PbTe and Bi₂Te₃.", "With spin–orbit coupling a gap in r²SCAN+rVV10 is usually too narrow, unless the bands are inverted, so it needn't be nearer the real one than the gap without."], "caution": "Some of these results are doubtful; see the notes after them.", "structure": {"origin_choice": 2, "cell": {"a": 4.03, "c": 13.905}, "sites": [["Sr", "2c", 0.25, 0.25, 0.1031], ["Bi", "2c", 0.25, 0.25, 0.6315], ["S", "2c", 0.25, 0.25, 0.3891], ["S", "2c", 0.25, 0.25, 0.81], ["F", "2a", 0.75, 0.25, 0]], "relaxed_in": "r²SCAN+rVV10", "starting_structure": "a measured one from the Crystallography Open Database"}, "values": {"host_band_gap_eV": 1.17, "stable_charges": [2, 1, 0], "further_charges_may_be_stable": true, "transition_levels": [{"charges": "+2/+1", "above_valence_band_eV": 1.17, "below_conduction_band_eV": 0.0, "kind": "shallow donor"}, {"charges": "+1/0", "above_valence_band_eV": 1.17, "below_conduction_band_eV": 0.0, "kind": "shallow donor"}]}, "ground_state": {"method": "r²SCAN+rVV10", "program": "our DFT code", "energy_above_hull_meV_per_atom": 0, "magnetic_order": "none"}, "notes_on_the_results": {"notes": ["By its imaginary polar vibration the perfect crystal would distort at 0 K, and these numbers are for the undistorted form.", "Charges from +2 to 0 were calculated, in a supercell of 80 atoms whose images lie 11.4 Å apart. There, at one mean-value k-point, away from Γ, VASP relaxed six defect structures with PBEsol, and then, with r²SCAN+rVV10, the best at each charge that the defect held. A relaxation stops, often at its first step in the second functional, once it is predicted to gain under 4 meV more in the first or 8 meV in the second, and that gain is counted. One that runs out of steps may have up to 50 meV left. The size correction (after Kumagai and Oba) uses a static permittivity taken as 15 to over 200 by axis. In our DFT code's perturbation theory with r²SCAN a polar vibration is imaginary, at 76i cm⁻¹, so the crystal has no static permittivity of its own, and that vibration is taken as real and very soft. Of two sites it is on the one that is lowest at a charge of +2, by 1.16 eV in PBEsol. Its other charges were started only there, and on another site its levels may differ.", "As the Fermi level rises through the gap, the defect's charge goes from +2 to +1, then 0. (+2/+1) is shallow: no deeper state of its electron was found, and a hydrogen-like model with a calculated band mass of 0.24 free-electron masses binds it by under 0.01 eV. (+1/0) is shallow: no deeper state of its electron was found, and a hydrogen-like model with a calculated band mass of 0.24 free-electron masses binds it by under 0.01 eV. No negative state was found to be stable in the gap.", "Counting from the valence-band top, the study from r²SCAN+rVV10's energies, in HSE06's gap of 1.2 eV, has (+2/+1) shallow, under 0.01 eV from the conduction-band bottom by a hydrogen-like model; (+1/0) shallow, under 0.01 eV from the conduction-band bottom by a hydrogen-like model.", "At a charge of +2, its nearest Bi (at first 2.48 Å away) moves about 0.55 Å outwards.", "No run was made at a negative charge, since the search stops where PBEsol shows no level of the defect's own for more electrons, so such a state isn't ruled out."]}, "run_times": {"this_property": ["Our DFT code, r²SCAN DFPT permittivity and Born charges with their ground state (10 atoms, 128 k-points, 2,000-point k-mesh for the density and further k-points of its own for the field's response): 46 s on 16 vCPUs (AMD EPYC).", "Our DFT code, RPA@r²SCAN dielectric matrix at one q-point with its ground state (10 atoms, 4 k-points, 942 empty bands, 150 eV screening cutoff): 17 s on 16 vCPUs (AMD EPYC).", "Our DFT code, DD-RSH-CAM single point (10 atoms, 98 k-points): 39 s on 16 vCPUs (Intel Xeon 6975P-C).", "Our DFT code, DD-RSH-CAM's screened stand-in single point with band energies (10 atoms, 98 k-points, bands at 1 k-point): 84 s on 16 vCPUs (AMD EPYC).", "Our DFT code, r²SCAN single point, 2 runs (10 atoms): 7 s (36 k-points) and 11 s (243 k-points) on 4 vCPUs (AMD EPYC).", "Our DFT code, r²SCAN single point with band energies, 6 runs (10 atoms): from 6 s (36 k-points, bands at 8 k-points) to 10 s (147 k-points, bands at 4 k-points) on 4 vCPUs (AMD EPYC), summing to 48 s.", "Our DFT code, HSE06 single point with band energies (10 atoms, 98 k-points, bands at 1 k-point): 52 s on 16 vCPUs (AMD EPYC).", "Our DFT code, r²SCAN DFPT Γ-point phonons, permittivity and Born charges with their ground state (10 atoms, 128 k-points, 2,000-point k-mesh for the density and further k-points of its own for the field's response): 80 s on 16 vCPUs (AMD EPYC).", "pydefect, finite-size charge corrections, 10 runs: 3 to 6 s each on 4 vCPUs (AMD EPYC), summing to 44 s.", "Its runs, timed or not, include those on the perfect crystal, and the semilocal search for the defect's structures."]}}